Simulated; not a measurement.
{"formula": "Fe2I5Br", "space_group": "P1", "property": "electric field gradients and quadrupole couplings", "method": {"name": "r²SCAN+U+rVV10 (U = 2.5 eV on Fe)", "program": "dft", "known_error": "In our tests on 74 crystals, none a known magnet or with a U, 83 quadrupole couplings lay typically 10% from the measured ones, but small ones can be far off, and in four salts with nearly degenerate d orbitals Fe's Mössbauer splittings were mostly 1.6 to 3 times too large."}, "notes": ["The gradients are for atoms at rest. Vzz is the tensor's principal value of largest size. A coupling is the size of eQVzz/h, for the isotope's tabulated quadrupole moment Q (Stone, IAEA, INDC(NDS)-0833, 2021). A site's number counts its element's sites in the structure's order.", "Spin–orbit coupling is left out, which can move the gradients at and beside I. In our tests it moved some heavy elements' by next to nothing, and Bi's in Bi₂Se₃ by over half.", "The gradients are those of the magnetic state, whose order, uneven filling of the orbitals or slight distortion can give a site a gradient or an asymmetry that the structure's symmetry forbids. Where it makes a site's atoms differ, the largest is given. An NQR line leaves out the hyperfine field of that order, which would split it.", "The remaining notes are on the crystal's structure and ground state.", "In our tests on five chlorides and bromides, the gap in r²SCAN with a U was up to 1.5 eV too narrow.", "With spin–orbit coupling a gap in r²SCAN+U+rVV10 is usually too narrow, so it needn't be nearer the real one than the gap without.", "r²SCAN+U+rVV10 can choose the wrong magnetic order, or give one to a crystal that really has none."], "caution": "Some of these results are doubtful; see the notes after them.", "values": {"sites": {"Fe1": {"Vzz_1e21_V_per_m2": -5.86, "asymmetry": 0.91}, "Fe2": {"Vzz_1e21_V_per_m2": -5.95, "asymmetry": 0.81}, "I1": {"Vzz_1e21_V_per_m2": 26.9, "asymmetry": 0.24, "isotope": "127I", "quadrupole_coupling_size_MHz": 448, "highest_NQR_line_MHz": 133}, "I2": {"Vzz_1e21_V_per_m2": -36.3, "asymmetry": 0.6, "isotope": "127I", "quadrupole_coupling_size_MHz": 605, "highest_NQR_line_MHz": 171}, "I3": {"Vzz_1e21_V_per_m2": 24.4, "asymmetry": 0.55, "isotope": "127I", "quadrupole_coupling_size_MHz": 405, "highest_NQR_line_MHz": 115}, "I4": {"Vzz_1e21_V_per_m2": 28.3, "asymmetry": 0.08, "isotope": "127I", "quadrupole_coupling_size_MHz": 471, "highest_NQR_line_MHz": 141}, "I5": {"Vzz_1e21_V_per_m2": -36.7, "asymmetry": 0.59, "isotope": "127I", "quadrupole_coupling_size_MHz": 611, "highest_NQR_line_MHz": 173}, "Br": {"Vzz_1e21_V_per_m2": 20.0, "asymmetry": 0.05, "Vzz_axis": "towards a neighbouring Fe", "isotope": "79Br", "quadrupole_coupling_size_MHz": 149, "highest_NQR_line_MHz": 74.6}}}, "structure": {"cell": {"a": 7.192, "b": 7.214, "c": 7.249, "alpha": 100.56, "beta": 100.34, "gamma": 119.51}, "sites": [["Fe", "1a", 0, 0, 0], ["Fe", "1a", 0.4941, 0.5028, 0.5027], ["I", "1a", 0.0535, 0.7186, 0.1126], ["I", "1a", 0.3879, 0.3923, 0.1117], ["I", "1a", 0.5507, 0.2223, 0.6132], ["I", "1a", 0.7188, 0.0542, 0.1149], ["I", "1a", 0.8889, 0.8882, 0.6097], ["Br", "1a", 0.235, 0.5538, 0.609]], "relaxed_in": "r²SCAN+U+rVV10 (U = 2.5 eV on Fe)", "starting_structure": "a calculated one from the Alexandria database"}, "ground_state": {"method": "r²SCAN+U+rVV10", "program": "dft", "energy_above_hull_meV_per_atom": 131, "magnetic_order": "antiferromagnetic"}, "notes_on_the_results": {"notes": ["By Löwdin's projections, Br's p orbital along the axis of Vzz holds 1.70 electrons, and the two across it 1.88 each on average. These counts move charge from anions to cations, so they compare only between sites with like neighbours, and to about 0.03 electron. In our tests an imbalance of under 0.2 electron followed the gradient poorly.", "Where the asymmetry is near 1, Vzz's sign and axis say little."]}, "run_times": {"this_property": ["r²SCAN+U+rVV10 single point with electric field gradients (16 atoms, 72 k-points, spin-polarised): 2.4 min on 16 vCPUs (Intel Xeon).", "r²SCAN+U+rVV10 single point (16 atoms, 72 k-points, spin-polarised): 2.5 min on 16 vCPUs (Intel Xeon).", "Together these used 79 vCPU-minutes."]}}